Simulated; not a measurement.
{"formula": "SrZn2Sb2", "space_group": "P-3m1", "property": "surface energy and work function", "of": {"face": "(0 0 0 1)", "termination": "Zn, with Sb at 0.74 Å beneath it as cut"}, "method": {"name": "r²SCAN+rVV10 on a slab", "program": "dft", "known_error": "In our r²SCAN tests, work functions were 0.2 eV too low on average and up to 0.7 (37 faces of 16 crystals), and five elements' mean surface energies within 21% of measurement; compounds' are untested."}, "notes": ["The surface stress is rough: in our test on one face of a metal, it went from 0.8 to 1.9 N/m with the mesh and the thickness.", "The cut breaks 11.5 Zn–Sb (2.78 Å) bonds per nm², besides 17.2 Zn–Zn (3.30 Å) contacts, for the two new faces together.", "The slab is bare and stoichiometric. A learned potential (PET-OMat) chose its cut and starting positions, from which r²SCAN+rVV10 relaxed it. A reconstruction may have been missed, and no other thickness was tried.", "The values leave out spin–orbit coupling."], "caution": "The crystal's structure or ground state is in some doubt; see the notes after the results.", "structure": {"cell": {"a": 4.486, "c": 7.684}, "sites": [["Sr", "1a", 0, 0, 0], ["Zn", "2d", "1/3", "2/3", 0.3669], ["Sb", "2d", "1/3", "2/3", 0.729]], "relaxed_in": "r²SCAN+rVV10", "starting_structure": "a measured one from the Crystallography Open Database", "slab": {"atoms": 10, "thickness_A": 15.4, "surface_cell": {"a": 4.49, "b": 4.49, "gamma": 120.0}}}, "values": {"surface_energy_J_per_m2": 0.46, "work_function_eV": 4.59, "tensile_surface_stress_averaged_over_directions_N_per_m": 0.3, "outer_atoms_move_out_from_slab_middle_A": {"Zn": -0.33}}, "ground_state": {"method": "r²SCAN+rVV10", "program": "dft", "energy_above_hull_meV_per_atom": 0, "magnetic_order": "none"}, "notes_on_the_results": {"notes": ["The slab has a gap of 0.19 eV, at whose middle the Fermi level is taken.", "The remaining notes are on the crystal's structure and ground state.", "Learned potentials relaxed some other structures of this formula and put them higher, and DFT didn't calculate them, so one may still be lower.", "The ground state's bands, in r²SCAN+rVV10, touch or overlap only slightly, and that functional can close a real gap."]}, "run_times": {"this_property": ["The learned potential PET-OMat, first guess at the structure, which DFT may not use (5 atoms): 13 s on 4 vCPUs (AMD EPYC).", "The learned potential PET-OMat, screening and relaxations of candidate slabs, 3 runs (at most 112 atoms): from 30 s (1 face) to 3.0 min (12 faces) on 16 vCPUs (AMD EPYC), summing to 4.4 min.", "r²SCAN+rVV10 relaxation in a fixed cell, 3 runs (cell with vacuum): from 7 s (10 atoms, 81 k-points, 4 steps) to 94 s (40 atoms, 25 k-points, 8 steps) on 16 vCPUs (AMD EPYC), summing to 2.7 min.", "r²SCAN+rVV10 single point, 2 runs: 16 s (5 atoms, 1,521 k-points) and 20 s (10 atoms, 169 k-points, cell with vacuum) on 4 vCPUs (AMD EPYC).", "r²SCAN+rVV10 single point, 4 runs: from 20 s (5 atoms, 1,729 k-points) to 75 s (40 atoms, 56 k-points, cell with vacuum) on 16 vCPUs (AMD EPYC), summing to 3.2 min.", "r²SCAN+rVV10 single point with band energies, 3 runs (cell with vacuum): from 11 s (10 atoms, 169 k-points, bands at 16 k-points) to 1.7 min (40 atoms, 56 k-points, bands at 16 k-points) on 16 vCPUs (AMD EPYC), summing to 3.5 min.", "Together these used 3.7 vCPU-hours.", "These runs were for 3 cuts of its faces together."]}}